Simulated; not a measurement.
{"formula": "Ga3AlP4", "space_group": "P-43m", "property": "a dopant's or impurity's charge states, levels and formation energy", "of": {"defect": "interstitial B"}, "series": ["Guests between the atoms in Ga3AlP4 (P-43m)", "B between the atoms in different crystals"], "results": {"r²SCAN": {"method": {"name": "r²SCAN supercell at one k-point, searched from several starting structures in PBEsol, with more supplied afterwards, corrected for its size, and set against HSE06's band edges, with the energies of the states that are stable or nearly so from a larger supercell of 96 atoms", "program": "VASP 6.6.1 for the supercells and the alignment of the band edges, and our DFT code for the host's permittivities, gap in HSE06 and competing phases, with our own scripts for the search, the relaxations and the size correction", "known_error": "As it's run here, against 10 measured levels of interstitials (all in Si or Ge), this method was 0.08 eV off on average, or 7% of the gap (18% at worst), where guessing mid-gap is 27% off. Any that it didn't find in the gap (2) count as at its edge. That passed our mark. The tests of the method as it's run here weren't blind: the calculation, and our rules for which values count, were refined after results on those cases had been seen, though nothing was fitted to them. Formation energies were checked only for 8 interstitial 3d metals in Si, and were 0.43 eV (16%) from measured ones on average, and mostly too low.", "formation_energies": "They are VASP's, all raised by 0.02 eV, which is our DFT code's difference from it on single points at a charge of +1, each with its own elements. That is because VASP's PAW files here are lighter."}, "values": {"host_band_gap_in_HSE06_eV": 2.29, "stable_charges": [3, 1, 0, -1], "transition_levels": [{"charges": "+3/+1", "above_valence_band_eV": 0.4, "below_conduction_band_eV": 1.89}, {"charges": "+1/0", "above_valence_band_eV": 1.5, "below_conduction_band_eV": 0.78}, {"charges": "0/-1", "above_valence_band_eV": 1.58, "below_conduction_band_eV": 0.7}], "formation_energy_with_fermi_level_at_valence_band_top_eV": {"+3": 2.25, "+2": 2.94, "+1": 3.05, "0": 4.56, "-1": 6.14, "-2": 8.57, "-3": 10.89}, "growth_for_these_energies": {"favours_the_defect": "most", "chemical_potentials_from_elements_at_0_K_eV": {"B": -0.2}, "in_equilibrium_with": ["elemental Ga", "solid B₆P from the Materials Project", "solid GaP from the Materials Project"]}, "unpaired_electrons": {"+3": 0, "+1": 0, "0": 1, "-1": 0}, "capture_of_a_carrier": {"charge_before": 0, "captures": "hole", "zero_phonon_line_eV": 1.5, "relaxation_energy_eV": 0.11, "mean_phonon_energy_meV": null, "huang_rhys_factor": null, "classical_barrier_to_nonradiative_capture_eV": null, "emission_peak_if_radiative_eV": 1.39, "emission_width_at_300_K_eV": 0.18}}, "bader_charges": {"method": "Bader's partition of r²SCAN's density in our DFT code, on VASP's structures and spins, in units of e. They are usually much smaller than formal charges.", "by_the_cell's_charge": {"+3": {"guest": 0.54, "nearest_neighbours": [{"element": "P", "count": 4, "mean_charge": -0.94, "in_the_perfect_crystal": -1.24}]}, "+1": {"guest": 0.14, "nearest_neighbours": [{"element": "Ga", "count": 1, "mean_charge": 0.77, "in_the_perfect_crystal": 0.92}, {"element": "P", "count": 2, "mean_charge": -1.06, "in_the_perfect_crystal": -1.24}]}, "0": {"guest": 0.28, "nearest_neighbours": [{"element": "Ga", "count": 1, "mean_charge": 0.74, "in_the_perfect_crystal": 0.92}, {"element": "P", "count": 2, "mean_charge": -1.27, "in_the_perfect_crystal": -1.24}]}, "−1": {"guest": -0.23, "nearest_neighbours": [{"element": "Ga", "count": 2, "mean_charge": 0.8, "in_the_perfect_crystal": 0.92}, {"element": "P", "count": 1, "mean_charge": -1.16, "in_the_perfect_crystal": -1.24}]}}}, "second_code": {"method": "Our DFT code repeated the stable states in r²SCAN as single points on VASP's structures and spins, with its own PAW files and its own energies of the elements. It then searched each for a lower electronic state, with the spin free and the atoms held. The structures, the band edges, any change in a larger supercell and any hydrogen-like estimate are taken from the first calculation, so those aren't checked.", "levels_above_valence_band": {"(+3/+1)": {"VASP_eV": 0.4, "dft_eV": 0.42, "difference_as_percent_of_the_gap": 1.0}, "(+1/0)": {"VASP_eV": 1.5, "dft_eV": 1.5, "difference_as_percent_of_the_gap": -0.1}, "(0/−1)": {"VASP_eV": 1.58, "dft_eV": 1.57, "difference_as_percent_of_the_gap": -0.4}}, "formation_energy_from_the_elements_in_mid_gap": {"VASP_eV": 3.97, "dft_eV": 3.99, "difference_as_percent": 0.5}, "search_by_charge": {"+3": "It found no state more than 0.05 eV lower.", "+1": "It found no state more than 0.05 eV lower.", "0": "It found no state more than 0.05 eV lower.", "−1": "It found no state more than 0.05 eV lower."}}, "g0w0": {"method": "Our DFT code ran G₀W₀ from r²SCAN, without spin–orbit coupling, on the host's own cell, with a k-mesh of 3×3×3, and on the defect's closed shells, with the supercell's 48 sites and one k-point. A closed shell's quasiparticle gives the level with the atoms held, and our own code corrects that for the cell's size, taking its charge as a point. VASP's energy of the relaxation that follows is added where an electron leaves, and subtracted where one arrives. A level that takes several electrons at once is the mean of its steps. These levels weren't converged in the cell's size or checked against measurements, and a d or f level can depend strongly on the functional from which G₀W₀ starts.", "host's_gap_eV": 2.5, "levels": {"(+3/+1)": {"r²SCAN's_level_as_percent_of_HSE06's_gap": 17, "G₀W₀'s_level_above_its_valence_band_eV": 0.44, "as_percent_of_its_gap": 18, "steps": [{"from_charge": 3, "to_charge": 2, "G₀W₀'s_level_with_the_atoms_held_eV": 1.07, "r²SCAN's_relaxation_energy_eV": 0.18, "change_in_a_larger_supercell_eV": -0.12}, {"from_charge": 1, "to_charge": 2, "G₀W₀'s_level_with_the_atoms_held_eV": -0.18, "r²SCAN's_relaxation_energy_eV": 0.21, "change_in_a_larger_supercell_eV": 0.08}]}, "(+1/0)": {"r²SCAN's_level_as_percent_of_HSE06's_gap": 66, "G₀W₀'s_level_above_its_valence_band_eV": 1.74, "as_percent_of_its_gap": 70, "steps": [{"from_charge": 1, "to_charge": 0, "G₀W₀'s_level_with_the_atoms_held_eV": 1.77, "r²SCAN's_relaxation_energy_eV": 0.13, "change_in_a_larger_supercell_eV": 0.1}]}, "(0/−1)": {"r²SCAN's_level_as_percent_of_HSE06's_gap": 69, "G₀W₀'s_level_above_its_valence_band_eV": 1.71, "as_percent_of_its_gap": 68, "steps": [{"from_charge": -1, "to_charge": 0, "G₀W₀'s_level_with_the_atoms_held_eV": 1.32, "r²SCAN's_relaxation_energy_eV": 0.5, "change_in_a_larger_supercell_eV": -0.11}]}}}}, "HSE06": {"method": {"name": "HSE06 supercell at one k-point, with the atoms relaxed from where r²SCAN left them after a search in PBEsol, and from the structures that were supplied afterwards, and corrected for its size, with r²SCAN's changes of energy in a larger supercell of 96 atoms", "program": "Our DFT code, after the semilocal runs in VASP 6.6.1, with our own scripts for the search, the relaxations and the size correction", "known_error": "As it's run here, against 9 measured levels of interstitials (all in Si or Ge), this method was 0.13 eV off on average, or 12% of the gap (28% at worst), where guessing mid-gap is 26% off. Any that it didn't find in the gap (2) count as at its edge. That missed our pass mark, since it lacked over a fifth of the levels. It gave no value for 1 more. The tests of the method as it's run here weren't blind: the calculation, and our rules for which values count, were refined after results on those cases had been seen, though nothing was fitted to them."}, "values": {"host_band_gap_eV": 2.29, "stable_charges": [3, 1, -1], "further_charges_may_be_stable": true, "transition_levels": [{"charges": "+3/+1", "above_valence_band_eV": 0.5, "below_conduction_band_eV": 1.79}, {"charges": "+1/-1", "above_valence_band_eV": 1.56, "below_conduction_band_eV": 0.72}]}}, "DD-RSH-CAM": {"method": {"name": "DD-RSH-CAM supercell at one k-point, with the atoms relaxed from where r²SCAN left them after a search in PBEsol, and from the structures that were supplied afterwards, and corrected for its size, with r²SCAN's changes of energy in a larger supercell of 96 atoms", "program": "Our DFT code, after the semilocal runs in VASP 6.6.1, with our own scripts for the search, the relaxations and the size correction", "known_error": "As it's run here, against 9 measured levels of interstitials (all in Si or Ge), this method was 0.23 eV off on average, or 20% of the gap (54% at worst), and mostly too high, where guessing mid-gap is 26% off. Any that it didn't find in the gap (2) count as at its edge. That missed our pass mark, since it lacked over a fifth of the levels. It gave no value for 1 more. The tests of the method as it's run here weren't blind: the calculation, and our rules for which values count, were refined after results on those cases had been seen, though nothing was fitted to them."}, "values": {"host_band_gap_eV": 2.37, "stable_charges": [3, 1, 0, -1], "transition_levels": [{"charges": "+3/+1", "above_valence_band_eV": 0.67, "below_conduction_band_eV": 1.71}, {"charges": "+1/0", "above_valence_band_eV": 1.65, "below_conduction_band_eV": 0.73}, {"charges": "0/-1", "above_valence_band_eV": 1.66, "below_conduction_band_eV": 0.72}], "capture_of_a_carrier": {"charge_before": 0, "captures": "hole", "zero_phonon_line_eV": 1.65, "relaxation_energy_eV": 0.12, "mean_phonon_energy_meV": null, "huang_rhys_factor": null, "classical_barrier_to_nonradiative_capture_eV": null, "emission_peak_if_radiative_eV": 1.53, "emission_width_at_300_K_eV": 0.19}}}}, "formation_energy_from_the_elements_in_mid_gap": {"about": "The guest comes from its element at 0 K, and any atom that it replaces returns to its own, so no compound limits their chemical potentials. The Fermi level is in the middle of HSE06's gap, and each method has its own lowest charge there. The elements have r²SCAN's structures and magnetic orders in each method, but for weak moments and moves worth under 0.05 eV, and any change that r²SCAN found in a larger supercell is added in each. Unless it's noted otherwise, the r²SCAN and rev-vdW-DF2 values are VASP's, shifted by our DFT code's difference from it on single points in r²SCAN. The HSE06 value comes from the same code and supercells as its levels, with no dispersion forces. The rev-vdW-DF2 value comes from single points in VASP on r²SCAN's structures and spins, at each charge within 0.5 eV of the lowest in r²SCAN. HSE06's and rev-vdW-DF2's formation energies haven't been checked against measurements.", "r²SCAN": {"program": "VASP, shifted towards our DFT code", "charge": 1, "energy_eV": 3.99}, "HSE06": {"program": "our DFT code", "charge": 1, "energy_eV": 4.08, "by_charge_with_fermi_level_at_valence_band_top_eV": {"+3": 1.94, "+1": 2.94, "−1": 6.07}}, "rev-vdW-DF2": {"program": "VASP, shifted towards our DFT code", "charge": 1, "energy_eV": 3.9}, "agreement": {"on_the_sign": "they agree", "spread_eV": 0.18, "spread_as_percent_of_the_mean_size": 5}}, "explaining_quantities": {"about": "These are for the first supercell, and the charges that came out stable, except those whose energy is only an estimate. Each functional relaxes from the last one's structure, and stops once it's predicted to gain under 8 meV more (16 in r²SCAN, after its first step), so distances may be a few hundredths of an Å off its own minimum, or still the last one's. One k-point can split bonds that should be equal, by as much as 6% for a soft centre in a narrow gap, and so a splitting of that size doesn't show a real distortion. A guest's move off its site may be false too. Orbitals are Kohn–Sham ones at the supercell's one k-point, which misses the band edges, and count from that functional's own valence-band top with no correction for the cell's charge, so they aren't transition levels. The nearest atoms needn't all be bonded.", "host_band_edges_on_r²SCAN's_structure_with_the_mean_potentials_aligned": {"r²SCAN": {"valence_band_top_eV": 0.0, "conduction_band_bottom_eV": 1.89}, "HSE06": {"valence_band_top_eV": -0.26, "conduction_band_bottom_eV": 2.03}}, "host_static_permittivity_in_r²SCAN_principal_values": [10.9, 10.9, 10.9], "r²SCAN": {"moments_and_shares": "within VASP's atomic spheres", "by_charge": {"+3": {"no_atom_moved_in_this_functional": true, "nearest_atoms_Å": {"P": [2.04, 2.04, 2.11, 2.12]}, "largest_move_of_a_host_atom_Å": 2.74, "the_cell's_moment_μB": 0, "highest_filled_orbital": {"eV": -0.69, "percent_on_the_guest": 0}, "lowest_empty_orbital": {"eV": 1.29, "percent_on_the_guest": 3}}, "+1": {"nearest_atoms_Å": {"P": [1.88, 1.88], "Ga": [1.97], "Al": [3.29]}, "largest_move_of_a_host_atom_Å": 0.88, "the_cell's_moment_μB": 0, "highest_filled_orbital": {"eV": 0.06, "percent_on_the_guest": 22}, "lowest_empty_orbital": {"eV": 1.45, "percent_on_the_guest": 42}}, "0": {"nearest_atoms_Å": {"P": [1.88, 1.88], "Ga": [1.95], "Al": [3.25]}, "largest_move_of_a_host_atom_Å": 0.84, "the_cell's_moment_μB": 1, "moment_on_the_guest_μB": 0.26, "highest_filled_orbital": {"eV": 1.23, "percent_on_the_guest": 45}, "lowest_empty_orbital": {"eV": 1.93, "percent_on_the_guest": 0}}, "-1": {"nearest_atoms_Å": {"P": [1.82], "Ga": [2.03, 2.05], "Al": [3.09]}, "largest_move_of_a_host_atom_Å": 1.21, "the_cell's_moment_μB": 0, "highest_filled_orbital": {"eV": 0.9, "percent_on_the_guest": 11}, "lowest_empty_orbital": {"eV": 1.93, "percent_on_the_guest": 23}}}}, "HSE06": {"moments_and_shares": "Hirshfeld's and Voronoi's, in our DFT code", "by_charge": {"+3": {"nearest_atoms_Å": {"P": [2.04, 2.04, 2.11, 2.12]}, "largest_move_of_a_host_atom_Å": 2.75, "the_cell's_moment_μB": 0, "highest_filled_orbital": {"eV": -0.72, "percent_on_the_guest": 0}, "lowest_empty_orbital": {"eV": 1.73, "percent_on_the_guest": 2}}, "+1": {"nearest_atoms_Å": {"P": [1.88, 1.88], "Ga": [1.97], "Al": [3.29]}, "largest_move_of_a_host_atom_Å": 0.88, "the_cell's_moment_μB": 0, "highest_filled_orbital": {"eV": 0.01, "percent_on_the_guest": 20}, "lowest_empty_orbital": {"eV": 1.89, "percent_on_the_guest": 34}}, "-1": {"nearest_atoms_Å": {"P": [1.82], "Ga": [2.03, 2.05], "Al": [3.09]}, "largest_move_of_a_host_atom_Å": 1.22, "the_cell's_moment_μB": 0, "highest_filled_orbital": {"eV": 0.91, "percent_on_the_guest": 11}, "lowest_empty_orbital": {"eV": 2.39, "percent_on_the_guest": 17}}}}, "DD-RSH-CAM": {"moments_and_shares": "Hirshfeld's and Voronoi's, in our DFT code", "by_charge": {"+3": {"nearest_atoms_Å": {"P": [2.03, 2.03, 2.1, 2.11]}, "largest_move_of_a_host_atom_Å": 2.75, "the_cell's_moment_μB": 0, "highest_filled_orbital": {"eV": -0.69, "percent_on_the_guest": 0}, "lowest_empty_orbital": {"eV": 1.87, "percent_on_the_guest": 2}}, "+1": {"nearest_atoms_Å": {"P": [1.88, 1.88], "Ga": [1.97], "Al": [3.3]}, "largest_move_of_a_host_atom_Å": 0.89, "the_cell's_moment_μB": 0, "highest_filled_orbital": {"eV": 0.06, "percent_on_the_guest": 20}, "lowest_empty_orbital": {"eV": 2.02, "percent_on_the_guest": 33}}, "0": {"nearest_atoms_Å": {"P": [1.88, 1.88], "Ga": [1.95], "Al": [3.26]}, "largest_move_of_a_host_atom_Å": 0.84, "the_cell's_moment_μB": 1, "moment_on_the_guest_μB": 0.34, "highest_filled_orbital": {"eV": 1.39, "percent_on_the_guest": 36}, "lowest_empty_orbital": {"eV": 2.46, "percent_on_the_guest": 1}}, "-1": {"nearest_atoms_Å": {"P": [1.83], "Ga": [2.04, 2.05], "Al": [3.09]}, "largest_move_of_a_host_atom_Å": 1.22, "the_cell's_moment_μB": 0, "highest_filled_orbital": {"eV": 0.95, "percent_on_the_guest": 12}, "lowest_empty_orbital": {"eV": 2.52, "percent_on_the_guest": 17}}}}}, "structure": {"host": {"relaxed_in": "r²SCAN", "relaxed_by": "our DFT code", "cell": {"a": 5.459}, "sites": [["Ga", "3c", 0, 0.5, 0.5], ["Al", "1a", 0, 0, 0], ["P", "4e", 0.25, 0.25, 0.25]], "starting_structure": "an ordered model of a disordered alloy, made by putting other elements into a structure from the Materials Project or the Crystallography Open Database and relaxing it with the learned potential PET-OMat"}, "defect_in_r²SCAN": {"supercell_vectors_Å": [[-5.459, -5.459, 5.459], [-5.459, 5.459, 5.459], [-5.459, 0.0, -10.919]], "the_16_nearest_atoms_from_the_guest_by_charge_Å": {"+3": [["P", -1.2, 1.12, -1.2], ["P", 1.21, 1.12, 1.2], ["P", -1.22, -1.22, 1.21], ["P", 1.23, -1.23, -1.21], ["Al", 0.0, -2.83, 0.0], ["Ga", -2.67, 2.57, 0.0], ["Ga", 0.02, 2.57, 2.67], ["Ga", 2.67, 2.57, 0.0], ["Ga", -0.01, 2.57, -2.68], ["Ga", -2.67, -0.08, -2.67], ["Ga", 2.68, -0.08, 2.67], ["Ga", -2.77, -0.02, 2.79], ["Ga", 0.02, -2.74, 2.83], ["Ga", 0.0, -2.74, -2.83], ["Ga", 2.78, -0.02, -2.79], ["Ga", -2.84, -2.74, -0.02]], "+1": [["P", 1.29, 0.52, 1.25], ["P", -1.28, 0.52, -1.28], ["Ga", 0.0, -1.97, 0.02], ["Al", -0.03, 1.78, 2.77], ["Al", 0.04, 1.78, -2.78], ["Ga", -2.79, 1.81, 0.04], ["Ga", 2.81, 1.81, -0.05], ["P", 1.5, -2.73, -1.49], ["P", -1.51, -2.75, 1.5], ["P", -1.39, 3.11, 1.39], ["P", 1.4, 3.1, -1.4], ["Ga", 2.63, -1.07, 2.61], ["Ga", -2.62, -1.08, -2.63], ["Ga", -2.67, -1.04, 2.69], ["Ga", 2.67, -1.04, -2.7], ["P", -4.04, 0.25, 1.28]], "0": [["P", 1.3, 0.51, 1.26], ["P", -1.28, 0.51, -1.28], ["Ga", 0.0, -1.95, 0.0], ["Al", -0.01, 1.73, 2.75], ["Al", 0.03, 1.73, -2.77], ["Ga", -2.79, 1.75, 0.0], ["Ga", 2.81, 1.75, -0.02], ["P", 1.5, -2.79, -1.5], ["P", -1.49, -2.8, 1.48], ["P", -1.4, 3.05, 1.38], ["P", 1.42, 3.05, -1.4], ["Ga", 2.62, -1.07, 2.59], ["Ga", -2.6, -1.07, -2.61], ["Ga", -2.65, -1.09, 2.67], ["Ga", 2.67, -1.09, -2.69], ["P", -4.04, 0.22, 1.28]], "-1": [["P", -0.44, 1.7, -0.49], ["Ga", 1.35, -0.73, 1.33], ["Ga", -1.29, -0.96, -1.27], ["Al", -1.37, 2.34, 1.48], ["Ga", 1.54, 2.36, -1.4], ["P", 0.04, -2.07, 2.79], ["P", 2.81, -2.08, 0.04], ["P", 0.05, -2.13, -2.78], ["P", -2.79, -2.14, 0.05], ["P", -2.62, 0.64, -2.61], ["P", -2.62, 0.75, 2.7], ["P", 2.71, 0.73, -2.65], ["P", 2.72, 0.69, 2.72], ["Al", -1.36, -3.4, 1.43], ["Ga", 1.44, -3.41, -1.37], ["Ga", -4.02, -0.57, 1.3]]}}}, "notes": {"on all the methods": ["Charges from +3 to −3 were calculated, in a supercell of 48 atoms whose images lie 9.5 Å apart. There, at one mean-value k-point, away from Γ, VASP relaxed 278 defect structures with PBEsol, and then, with r²SCAN, the best at each charge that the defect held. A relaxation stops, often at its first step in the second functional, once it is predicted to gain under 4 meV more in the first or 8 meV in the second (16 after its first step), and that gain is counted. One that runs out of steps may have up to 50 meV left. The size correction (after Kumagai and Oba) uses a static permittivity of 10.9. Of the structures in PBEsol, 168 began from random places, at charges of +3, +2, +1, 0, −1, −2 and −3, and ten of these came to no usable end. An earlier best structure at each such charge was also relaxed further in PBEsol, towards a tolerance of 0.2 meV. Where PBEsol left other forms near the best there, the lowest few were relaxed in r²SCAN too. Last, six in PBEsol began from the best structure of a nearby charge. That stage, with its finds carried to nearby charges, lowered the first supercell's own state by 0.17 eV at +2, 0.27 eV at +1, 0.46 eV at 0, 0.22 eV at −1, 0.20 eV at −2 and 0.40 eV at −3. Since the first supercell's size can decide between close structures, seven more of them, at charges of +3, +2, +1, 0 and −1, were relaxed in r²SCAN in a larger one too. So was one that came of relaxing a winner's structure at a nearby charge in the first supercell, at a charge of +2. For the charge +3 such a structure lies 0.25 eV (11% of HSE06's gap) below the earlier choice there, and 0.16 eV below it in the first supercell. It takes that one's place in both cells. Unless it was supplied later, a structure that was replaced didn't go on to the hybrids, in which it could be the lower. After all that, two more structures were supplied, since other runs of ours suggested a lower state or a further stable charge. At +3 and −3 there were two that we had reached by relaxations, at this charge or others, from a starting structure with the guest in a host atom's place and that atom beside it. Each was relaxed in r²SCAN in the first supercell and, if it was sound there, in the larger one, which decides. That lowered r²SCAN's own state by 0.50 eV at +3 and 0.10 eV at −3. Each form that we had reached so was also tried in PBEsol at any nearby charge where it seemed promising, and only the best were supplied.", "But for what was supplied, only its likeliest places and some random ones were calculated, so a lower one may have been missed.", "A guest that takes a host atom's site, and leaves that atom between the others, can count as this defect too, but the search often misses such forms. The values aren't compared with those of the two as separate defects, which may cost less.", "At a charge of +3 it has in effect taken one Al's site in the first supercell, so the atom without a site is the host's.", "Only the nearest neighbours are listed, so longer bonds may be left out.", "Every value leaves out spin–orbit coupling, which in r²SCAN narrows the host's gap by 0.02 eV (1%).", "The host was relaxed with its symmetry kept. On a coarser k-mesh that both codes took, VASP's gap with the supercell's PAW files differs from our DFT code's in HSE06 by +0.000 eV (+0.0%), and in DD-RSH-CAM by +0.007 eV (+0.3%).", "DD-RSH-CAM's share of exact exchange comes from the electronic permittivity in r²SCAN, and wasn't made self-consistent. Fitted to the screening in the random-phase approximation on r²SCAN's bands, its inverse range is 1.25 Å⁻¹.", "The search can still miss a lower structure. In 91 settled defects of a random sample, twelve further random starting structures at each charge that they held lowered the least energy at some Fermi level by over 0.1 eV in 11, in r²SCAN's first supercell. The median of those falls was 0.4 eV (17% of the gap), and the largest 1.9 eV. Counting unstable charges too, 27 of 424 states fell by over 0.1 eV. This record's search had one more round than was tested there, and how often that still misses a structure wasn't measured.", "At a charge of +2, +1, 0, −1, −2 and −3, the search's last stage replaced its earlier state, for a gain of under 0.5 eV. That earlier state could still be the lower in a larger supercell or a hybrid.", "To scale any error here, 0.1 eV is 4.4% of this crystal's gap in HSE06. The tests and other runs of ours that the methods' notes cite mostly used earlier builds of the programs."], "on r²SCAN": ["Aligned by the mean electrostatic potential, HSE06's valence-band top lies 0.26 eV below r²SCAN's, and its conduction-band bottom 0.14 eV above r²SCAN's, whose gap is 1.89 eV with the supercell's settings. Unless it is said below, a deep level stays put while those edges move, so its depth changes by that edge's shift.", "With r²SCAN, VASP also relaxed the states that are stable or nearly so in a larger supercell, of 96 atoms whose images lie 13.4 Å apart, and corrected them likewise. That changed their energies by +0.15 eV at +3, +0.03 eV at +2, +0.11 eV at +1, +0.21 eV at 0, +0.10 eV at −1, +0.15 eV at −2 and +0.31 eV at −3. The results include those changes, while the structures and the relaxation that follows a capture are the first cell's. Any other charge takes the change of the nearest one that was repeated, or of that one's earlier structure where the larger cell chose another. Counting from the valence-band top, and with the structures that the larger cell chose, the first cell alone gave (+3/+1) at 0.42 eV; (+1/0) at 1.41 eV; (0/−1) at 1.69 eV; (−1/−3) at 2.27 eV. A still larger cell might move (0/−1) and the formation energy by up to as much again, either way.", "The level (+3/+1) takes more than one electron at once (negative U), and there the charge +2 lies 0.29 eV higher.", "At a charge of +3, it has 4 P at 2.04 to 2.12 Å, and one Al atom has moved 2.7 Å away from it. At a charge of +1, it has 2 P at 1.88 Å and 1 Ga at 1.97 Å, and one Ga atom has moved 0.9 Å away from it. At a charge of 0, with one unpaired electron and 55% of the atoms' spin on one B, it has 2 P at 1.88 Å and 1 Ga at 1.95 Å, and one Ga atom has moved 0.8 Å away from it. At a charge of −1, it has 1 P at 1.82 Å and 2 Ga at 2.04 Å, and one P atom has moved 1.2 Å away from it.", "At a charge of −3 it or the atoms near it can rearrange, but the best such structure that was found misses being stable by 0.18 eV where it comes nearest: it has 3 Ga at 2.06 Å and 1 Al at 2.09 Å, and one P atom has moved 3.8 Å away from it, and two P have formed a bond of 2.17 Å.", "These energies put the crystal 3 meV per atom above its competing phases of other formulas, which is within the functional's error, so it is taken as level with them, which narrows the chemical potentials' range or fixes them. From its element at 0 K, whatever else that would form, it costs 0.20 eV less.", "At a charge of 0 the defect can capture a hole from the valence-band top, which frees 1.50 eV. The atoms then move, by 1.2 amu^½ Å in mass-weighted distance, and give 0.11 eV to phonons, so the emission peaks at 1.39 eV. Of that relaxation, 0.04 eV is the correction for the cell's size, mostly for the ions' polarisation beyond it. The motion and its forces are only those within the cell. They relax too little within the cell for the phonons' energy to be told from noise, but by a classical estimate the band is 0.18 eV wide at half its height at 300 K. As it came, that energy is 37 meV, for a Huang–Rhys factor of 3.1, which is only for information. The two states' parabolas cross 4.2 eV up, which is the classical barrier to capture without light. Any error in HSE06's gap passes into these energies. With so little relaxation the barrier can't be told from noise either. In our tests of an earlier version of this method in GaN, emission peaks were 0.15 to 0.9 eV too low, or 4 to 26% of its gap.", "The charge 0 is stable by only 0.04 eV, which is within this method's error, so it may not be stable at all.", "The chemical potentials rest on energies at 0 K in r²SCAN, by our DFT code, of the elements, the host and any competing phases, each relaxed within its symmetry and searched for lower magnetic states in small cells. Those phases were picked from lists of known and predicted crystals by earlier calculations and learned potentials' estimates, so one may have been missed. Unmeasured cells that seem to be only the host with a little of the guest weren't counted."], "on HSE06": ["Our DFT code then relaxed the perfect cell and nine of the defect's structures in HSE06, on the same lattice. The perfect cell's atoms hardly moved. The valence-band top and the gap of 2.29 eV are HSE06's by our DFT code for the crystal's own cell, whose atoms were relaxed likewise, but on a k-mesh and with its symmetry kept. That hardly changed the gap.", "At each structure's end our DFT code searched for a lower electronic state, with the net spin free. The atoms were held in that search, so it can miss a state that is lower only once they have moved. For the states that count it found none more than 0.03 eV lower.", "Last, this hybrid relaxed the defect straight from each supplied structure. At +3 and −3 that gave the state that counts, whose gain on relaxing is from there.", "With r²SCAN, VASP also relaxed the states that are stable or nearly so in a larger supercell, of 96 atoms whose images lie 13.4 Å apart, and corrected them likewise. That changed their energies by +0.15 eV at +3, +0.03 eV at +2, +0.11 eV at +1, +0.21 eV at 0, +0.10 eV at −1, +0.15 eV at −2 and +0.31 eV at −3. HSE06 wasn't run in that cell, and its energies at those charges are given the same changes. A still larger cell might move a level by up to as much again, either way. Any other charge takes the change of the nearest one that was repeated, or of that one's earlier structure where the larger cell chose another.", "As the Fermi level rises through the gap, the defect's charge goes from +3 to +1, then −1. (+3/+1) lies 0.50 eV above the valence-band top and 1.79 eV below the conduction-band bottom. It takes more than one electron at once (negative U), and there the charge +2 lies 0.47 eV higher. (+1/−1) lies 1.56 eV above the valence-band top and 0.72 eV below the conduction-band bottom. It takes more than one electron at once, but there the charge 0 lies 0.00 eV higher, so near that a negative U isn't shown.", "Counting from the valence-band top, the study from r²SCAN's energies, in the same gap, has (+3/+1) at 0.40 eV; (+1/0) at 1.50 eV; (0/−1) at 1.58 eV.", "At a charge of +3, it has 4 P at 2.04 to 2.12 Å, and one Al atom has moved 2.7 Å away from it. At a charge of +1, it has 2 P at 1.88 Å and 1 Ga at 1.97 Å, and one Ga atom has moved 0.9 Å away from it. At a charge of −1, it has 1 P at 1.82 Å and 2 Ga at 2.04 Å, and one P atom has moved 1.2 Å away from it.", "At a charge of −3 it can rearrange, but the best such structure that was found misses being stable by 0.12 eV where it comes nearest: it has 3 Ga at 2.06 Å and 1 Al at 2.09 Å, and one P atom has moved 3.8 Å away from it, and two P have formed a bond of 2.18 Å.", "The defect's own relaxation in HSE06 gained 0.00 eV at +3, 0.00 eV at +2, 0.01 eV at +1, 0.00 eV at 0, 0.02 eV at −1, 0.01 eV at −2 and 0.01 eV at −3.", "The following capture's numbers are only for information, and aren't settled, since one of its two states isn't counted as stable. At a charge of +3 the defect can capture an electron from the conduction-band bottom, which frees 1.32 eV. The atoms then rearrange, by 21.6 amu^½ Å in mass-weighted distance, and give 0.01 eV to phonons, so the emission peaks at 1.31 eV. An atom moves by 1.5 Å or more, even to the nearest copy of the final structure. They relax too little within the cell for the phonons' energy to be told from noise, but by a classical estimate the band is 0.05 eV wide at half its height at 300 K. As it came, that energy is 37 meV, for a Huang–Rhys factor of 0.3, which is only for information. The two states' parabolas cross 42.6 eV up, which is the classical barrier to capture without light. Any error in HSE06's gap passes into these energies. This capture is at the level (+3/+2), 0.97 eV above the valence-band top and 1.32 eV below the conduction-band bottom. That isn't among the levels above, since the state at a charge of +2 misses being stable by 0.47 eV where it comes nearest. In that state, with one unpaired electron and 58% of the atoms' spin on one B, one Ga and two P, it has 2 P at 1.85 Å and 1 Ga at 2.06 Å, and one Ga atom has moved 0.8 Å away from it."], "on DD-RSH-CAM": ["Our DFT code then relaxed the perfect cell and nine of the defect's structures in DD-RSH-CAM, on the same lattice. The perfect cell's atoms moved by up to 0.01 Å, which gained 0.01 eV, and the defect's structures were given the same moves beforehand. The valence-band top and the gap of 2.38 eV are DD-RSH-CAM's by our DFT code for the crystal's own cell, whose atoms were relaxed likewise, but on a k-mesh and with its symmetry kept. That widened the gap by 0.01 eV. DD-RSH-CAM's share of exact exchange falls from 100% at short range to 11% at long range, which is the inverse of the crystal's electronic permittivity, and is half way between at 0.4 Å.", "At each structure's end our DFT code searched for a lower electronic state, with the net spin free. The atoms were held in that search, so it can miss a state that is lower only once they have moved. For the states that count it found none more than 0.03 eV lower.", "Last, this hybrid relaxed the defect straight from each supplied structure. At +3 and −3 that gave the state that counts, whose gain on relaxing is from there.", "With r²SCAN, VASP also relaxed the states that are stable or nearly so in a larger supercell, of 96 atoms whose images lie 13.4 Å apart, and corrected them likewise. That changed their energies by +0.15 eV at +3, +0.03 eV at +2, +0.11 eV at +1, +0.21 eV at 0, +0.10 eV at −1, +0.15 eV at −2 and +0.31 eV at −3. DD-RSH-CAM wasn't run in that cell, and its energies at those charges are given the same changes. A still larger cell might move a level by up to as much again, either way. Any other charge takes the change of the nearest one that was repeated, or of that one's earlier structure where the larger cell chose another.", "As the Fermi level rises through the gap, the defect's charge goes from +3 to +1, then 0, then −1. (+3/+1) lies 0.67 eV above the valence-band top and 1.71 eV below the conduction-band bottom. It takes more than one electron at once (negative U), and there the charge +2 lies 0.55 eV higher. (+1/0) lies 1.65 eV above the valence-band top and 0.73 eV below the conduction-band bottom. (0/−1) lies 1.66 eV above the valence-band top and 0.72 eV below the conduction-band bottom.", "Counting from the valence-band top, the study from r²SCAN's energies, in HSE06's gap of 2.3 eV, has (+3/+1) at 0.40 eV; (+1/0) at 1.50 eV; (0/−1) at 1.58 eV. That puts (+3/+1) 1.89 eV, (+1/0) 0.78 eV and (0/−1) 0.71 eV below HSE06's conduction-band bottom.", "At a charge of +3, it has 4 P at 2.03 to 2.11 Å, and one Al atom has moved 2.8 Å away from it. At a charge of +1, it has 2 P at 1.88 Å and 1 Ga at 1.97 Å, and one Ga atom has moved 0.9 Å away from it. At a charge of 0, with one unpaired electron and 34% of the atoms' spin on one B, it has 2 P at 1.88 Å and 1 Ga at 1.95 Å, and one Ga atom has moved 0.8 Å away from it. At a charge of −1, it has 1 P at 1.83 Å and 2 Ga at 2.04 Å, and one P atom has moved 1.2 Å away from it.", "At a charge of −3 it can rearrange, but the best such structure that was found misses being stable by 0.05 eV where it comes nearest: it has 3 Ga at 2.06 Å and 1 Al at 2.08 Å, and one P atom has moved 3.8 Å away from it, and two P have formed a bond of 2.18 Å.", "The defect's own relaxation in DD-RSH-CAM gained 0.01 eV at +3, 0.01 eV at +2, 0.01 eV at +1, 0.01 eV at 0, 0.02 eV at −1, 0.01 eV at −2 and 0.02 eV at −3.", "At a charge of 0 the defect can capture a hole from the valence-band top, which frees 1.65 eV. The atoms then move, by 1.1 amu^½ Å in mass-weighted distance, and give 0.12 eV to phonons, so the emission peaks at 1.53 eV. Of that relaxation, 0.04 eV is the correction for the cell's size, mostly for the ions' polarisation beyond it. The motion and its forces are only those within the cell. They relax too little within the cell for the phonons' energy to be told from noise, but by a classical estimate the band is 0.19 eV wide at half its height at 300 K. As it came, that energy is 38 meV, for a Huang–Rhys factor of 3.1, which is only for information. The two states' parabolas cross 4.8 eV up, which is the classical barrier to capture without light. Any error in DD-RSH-CAM's gap passes into these energies. With so little relaxation the barrier can't be told from noise either. This hybrid's light, as it's calculated here, wasn't checked against measurement.", "The charge 0 is stable by only 0.01 eV, which is within this method's error, so it may not be stable at all."]}, "run_times": ["HSE06 single point, with a search for lower states, in our DFT code (48 atoms): 96 s on 8 vCPUs (AMD EPYC).", "HSE06 relaxation, with a search for lower states, in our DFT code, 8 runs (48 to 49 atoms): 35 to 276 s each on 8 vCPUs (AMD EPYC, Intel Xeon).", "HSE06 band edges of the host in our DFT code (8 atoms): 6 s on 16 vCPUs (AMD EPYC).", "HSE06 relaxation of the host's own cell in our DFT code (8 atoms): 9 s on 8 vCPUs (AMD EPYC).", "HSE06 band edges of the host in our DFT code (8 atoms): 7 s on 8 vCPUs (AMD EPYC).", "DD-RSH-CAM single point, with a search for lower states, in our DFT code, 2 runs (48 to 49 atoms): 88 to 96 s each on 8 vCPUs (AMD EPYC, Intel Xeon).", "DD-RSH-CAM relaxation, with a search for lower states, in our DFT code, 8 runs (48 to 49 atoms): 55 to 261 s each on 8 vCPUs (AMD EPYC, Intel Xeon).", "DD-RSH-CAM band edges of the host in our DFT code (8 atoms): 7 s on 16 vCPUs (AMD EPYC).", "DD-RSH-CAM relaxation of the host's own cell in our DFT code (8 atoms): 35 s on 8 vCPUs (Intel Xeon).", "DD-RSH-CAM band edges of the host in our DFT code (8 atoms): 15 s on 8 vCPUs (AMD EPYC).", "HSE06 relaxation, with a search for lower states, in our DFT code, 3 runs (49 atoms): 12 to 18 s each on one H100.", "HSE06 single point, with a search for lower states, in our DFT code (49 atoms): 13 s on one H100.", "DD-RSH-CAM relaxation, with a search for lower states, in our DFT code, 2 runs (49 atoms): 16 to 19 s each on one H100.", "HSE06 single point of a reference in our DFT code (12 atoms): 18 s on 8 vCPUs (AMD EPYC).", "r²SCAN single point, with a search for lower states, in our DFT code, 5 runs (48 to 49 atoms): 31 to 101 s each on 8 vCPUs (AMD EPYC, AMD EPYC 9755, Intel Xeon).", "r²SCAN single point of a reference in our DFT code (12 atoms): 5 s on 8 vCPUs (AMD EPYC).", "G₀W₀ of the host in our DFT code (8 atoms): 8 s on 16 vCPUs (AMD EPYC).", "G₀W₀ of a doped supercell in our DFT code, 3 runs (49 atoms): 43 to 114 s each on 16 vCPUs (AMD EPYC 9755, Intel Xeon)."]}